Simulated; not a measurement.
{"formula": "Bi2Fe4O9", "space_group": "Pbam", "property": "core-level binding energy in X-ray photoemission", "of": {"line": "O 1s"}, "method": {"name": "r²SCAN+U (U = 2.5 eV on Fe) without the valence electrons' spin–orbit coupling, with a core electron taken out of one atom in a supercell of 60 atoms, and the valence electrons relaxed (ΔSCF)", "program": "dft", "known_error": "We have set no line with a U against a measurement. Without one, r²SCAN's own energies in crystals with a gap were usually too high, by up to 1.3 eV for a 1s line and 3.8 for others."}, "notes": ["The spins were started in the crystal's antiferromagnetic order.", "Counted from the valence band's top, an energy tells as much of that top as of the atom's charge, and a spectrum that is counted from the Fermi level would lie higher.", "The sites of O are numbered as the structure lists them, and a value without a site is the mean over its atoms.", "The energies are the calculation's own, with no measured line to set their scale. In the supercell, the DFT code's search for a lower state of the electrons was off. Satellites, vibrations and surfaces are left out.", "The remaining notes are on the crystal's structure and ground state.", "A non-collinear magnetic order, of which none was calculated, may be lower.", "In our tests on oxides, the gap in r²SCAN with a U missed measured ones by 0.5 eV on average, and was about as often too wide as too narrow.", "r²SCAN+U can choose the wrong magnetic order, or give one to a crystal that really has none."], "caution": "The crystal's structure or ground state is in some doubt; see the notes after the results.", "structure": {"cell": {"a": 8.036, "b": 8.462, "c": 6.036}, "sites": [["Bi", "4g", 0.1796, 0.3245, 0], ["Fe", "4e", 0, 0, 0.2592], ["Fe", "4h", 0.1474, 0.6638, 0.5], ["O", "2d", 0, 0.5, 0.5], ["O", "4g", 0.1503, 0.0692, 0], ["O", "4h", 0.134, 0.0931, 0.5], ["O", "8i", 0.1304, 0.7938, 0.2415]], "relaxed_in": "r²SCAN+U (U = 2.5 eV on Fe)", "starting_structure": "a measured one from the Crystallography Open Database"}, "values": {"binding_energy_from_the_valence_band_top_eV": 528.16, "binding_energy_from_the_valence_band_top_by_site_eV": {"O1": 527.88, "O2": 528.1, "O3": 528.14, "O4": 528.27}, "counted_from": "the valence band's top"}, "ground_state": {"method": "r²SCAN+U", "program": "dft", "energy_above_hull_meV_per_atom": 0, "magnetic_order": "antiferromagnetic"}, "notes_on_the_results": {"notes": ["The same calculation in plain r²SCAN gives a mean of 528.55 eV.", "The hole leaves the supercell charged. The DFT code adds 0.34 eV for its periodic images, with the electrons' permittivity of 6.0 to 6.6 that it gives in PBEsol+U.", "The remaining notes are on the crystal's structure and ground state.", "In its magnetic order, a distortion shifts atoms by up to 0.01 Å, which is averaged out in the structure that is given."]}, "run_times": {"this_property": ["r²SCAN+U single point (60 atoms, 6 k-points, spin-polarised): 53 s on 4 vCPUs (AMD EPYC).", "PBEsol+U DFPT permittivity and Born charges with their ground state (60 atoms, 24 k-points, 96-point k-mesh for the field's response in a reduced basis, spin-polarised): 29 min on 32 vCPUs (AMD EPYC).", "pydefect, image-charge correction: 2 s on 4 vCPUs (AMD EPYC).", "r²SCAN+U ΔSCF core-level binding energy from a ground state and a core-hole run, 4 runs (60 atoms, 6 k-points, spin-polarised): 74 s to 2.5 min each on 16 vCPUs, summing to 7.9 min.", "r²SCAN single point (60 atoms, 6 k-points, spin-polarised): 56 s on 4 vCPUs (AMD EPYC).", "r²SCAN ΔSCF core-level binding energy from a ground state and a core-hole run, 4 runs (60 atoms, 6 k-points, spin-polarised): 71 s to 2.9 min each on 16 vCPUs, summing to 6.5 min.", "Together these used 19 vCPU-hours."]}}